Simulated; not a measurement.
{"material": "amorphous Pr₀.₉Sc₀.₁O₁.₅ on GaN", "family": "amorphous insulators on GaN and silicon carbide", "design": {"channel": "GaN", "host": "Pr", "guest": "Sc", "share": 0.1, "nitrogen": 0}, "what": "one periodic stack of amorphous Pr₀.₉Sc₀.₁O₁.₅ and GaN(0001), with two interfaces", "formula": "Ga120Pr36Sc4H18N120O69", "method": "Quenched from the melt with the learned potential PET-MAD, and partly relaxed in r²SCAN (our DFT code) with the channel's inner planes held. The barriers use this stack's line-up, HSE06 edges for the channel, and dielectric-dependent PBE0 edges for the vibrating glass. The channel is two mirrored halves, whose backs are capped with hydrogen and face each other across a gap.", "check_against_measurements": {"summary": "Barriers for holes were compared with 18 photoemission values from three groups, mostly of simple oxides on GaN. A change of insulator within one group's values was 0.63 eV off, against 1.03 eV for predicting no change, but among the metal oxides alone it was hardly better than predicting no change. Barriers for electrons failed the same check (1.6 eV off, no better than no change), and oxynitrides, the interface's own dipole and the other properties are unchecked.", "properties": {"barrier for holes": {"bar": "missed, with an error in a change of 0.63 eV, where 0.5 was allowed and predicting no change gives 1.03", "least_change_taken_as_resolved": "0.65 eV"}}, "failed": {"barrier for electrons": "an error in a change of 1.63 eV, against a bar of 0.50 and 1.60 for predicting no change"}}, "known_limit": "Against 12 measured cases on GaN and SiC, ten of this method's conduction edges were within about 0.8 eV, as often high as low. MgO's was about 3 eV too low, and that of an oxide of Al and Ti 1.5 eV too high. So a change in the barrier for electrons between insulators was no better than predicting none. Where our DFT code holds a lanthanide's 4f shell in the core, it uses pslibrary's PAW files with an added f projector. That projector was set by agreement with VASP, so a repeat in VASP isn't wholly independent.", "caveats": ["The learned potential treated Pr as La. DFT has Pr with its 4f shell in the core, so the edges leave out any 4f levels.", "By our own rule, a cell is partly crystallised if its cations' strongest Bragg peak is over half a perfect crystal's. Glassy ones have 0.15 to 0.4 of it, and some lie between.", "The hybrid's gaps of these glasses can miss those of real films by about 2 eV either way. Silica's is 9.9 eV against a measured 8.9 (Afanas'ev and Stesmans, 2000), and MgO's barriers on GaN are 2.3 eV for holes and 0.1 for electrons, against a measured 1.2 and 2.8 (Supardan and colleagues, 2019)."], "quench_ps": 13.8, "partly_crystallised": false, "strongest_bragg_peak_of_the_cations": 0.295, "barriers_ev": {"electrons": 1.339, "holes": 0.463}, "r2scan_gap_at_one_k_point_ev": 2.066, "largest_force_left_ev_angstrom": 0.237, "structure_from_learned_potential": {"lattice_angstrom": [[9.567, 5.524, 0.0], [-9.567, 5.524, 0.0], [0.0, 0.0, 49.021]], "sites_fractional": [["Ga", 0.9971, 0.4985, 0.5725], ["Ga", 0.1655, 0.8323, 0.5634], ["Ga", 0.0116, 0.0062, 0.5722], ["Ga", 0.17, 0.3355, 0.5746], ["Ga", 0.3285, 0.6771, 0.572], ["Ga", 0.3427, 0.1684, 0.5743], ["Ga", 0.4981, 0.505, 0.5738], ["Ga", 0.6647, 0.8345, 0.5715], ["Ga", 0.4987, 0.9966, 0.5628], ["Ga", 0.6683, 0.3425, 0.5735], ["Ga", 0.8338, 0.669, 0.5755], ["Ga", 0.836, 0.1657, 0.5739], ["N", 0.1599, 0.6632, 0.5573], ["N", 0.3328, 0.0001, 0.5574], ["N", 0.1776, 0.1733, 0.5599], ["N", 0.3309, 0.5073, 0.5608], ["N", 0.4996, 0.8317, 0.5567], ["N", 0.501, 0.3382, 0.5598], ["N", 0.6683, 0.6684, 0.56], ["N", 0.8383, 0.0017, 0.5602], ["N", 0.6668, 0.1683, 0.5606], ["N", 0.8346, 0.5045, 0.5599], ["N", 0.9986, 0.8335, 0.5587], ["N", 0.0003, 0.3321, 0.5601], ["Ga", 0.1657, 0.6637, 0.5177], ["Ga", 0.3328, 0.0022, 0.517], ["Ga", 0.1685, 0.1684, 0.52], ["Ga", 0.333, 0.5, 0.5203], ["Ga", 0.5001, 0.8304, 0.5174], ["Ga", 0.5002, 0.3345, 0.52], ["Ga", 0.6668, 0.6659, 0.52], ["Ga", 0.8341, 0.0006, 0.5198], ["Ga", 0.6703, 0.1704, 0.5189], ["Ga", 0.8339, 0.5015, 0.5199], ["Ga", 0.9964, 0.8326, 0.5185], ["Ga", 0.0009, 0.3332, 0.52], ["N", 0.0, 0.5, 0.5063], ["N", 0.1667, 0.8333, 0.5063], ["N", 0.0, 0.0, 0.5063], ["N", 0.1667, 0.3333, 0.5063], ["N", 0.3333, 0.6667, 0.5063], ["N", 0.3333, 0.1667, 0.5063], ["N", 0.5, 0.5, 0.5063], ["N", 0.6667, 0.8333, 0.5063], ["N", 0.5, 0.0, 0.5063], ["N", 0.6667, 0.3333, 0.5063], ["N", 0.8333, 0.6667, 0.5063], ["N", 0.8333, 0.1667, 0.5063], ["Ga", 0.0, 0.5, 0.4664], ["Ga", 0.1667, 0.8333, 0.4664], ["Ga", 0.0, 0.0, 0.4664], ["Ga", 0.1667, 0.3333, 0.4664], ["Ga", 0.3333, 0.6667, 0.4664], ["Ga", 0.3333, 0.1667, 0.4664], ["Ga", 0.5, 0.5, 0.4664], ["Ga", 0.6667, 0.8333, 0.4664], ["Ga", 0.5, 0.0, 0.4664], ["Ga", 0.6667, 0.3333, 0.4664], ["Ga", 0.8333, 0.6667, 0.4664], ["Ga", 0.8333, 0.1667, 0.4664], ["N", 0.1667, 0.6667, 0.4533], ["N", 0.3333, 1.0, 0.4533], ["N", 0.1667, 0.1667, 0.4533], ["N", 0.3333, 0.5, 0.4533], ["N", 0.5, 0.8333, 0.4533], ["N", 0.5, 0.3333, 0.4533], ["N", 0.6667, 0.6667, 0.4533], ["N", 0.8333, 1.0, 0.4533], ["N", 0.6667, 0.1667, 0.4533], ["N", 0.8333, 0.5, 0.4533], ["N", 0.0, 0.8333, 0.4533], ["N", 1.0, 0.3333, 0.4533], ["Ga", 0.1667, 0.6667, 0.4134], ["Ga", 0.3333, 1.0, 0.4134], ["Ga", 0.1667, 0.1667, 0.4134], ["Ga", 0.3333, 0.5, 0.4134], ["Ga", 0.5, 0.8333, 0.4134], ["Ga", 0.5, 0.3333, 0.4134], ["Ga", 0.6667, 0.6667, 0.4134], ["Ga", 0.8333, 1.0, 0.4134], ["Ga", 0.6667, 0.1667, 0.4134], ["Ga", 0.8333, 0.5, 0.4134], ["Ga", 0.0, 0.8333, 0.4134], ["Ga", 1.0, 0.3333, 0.4134], ["N", 0.0, 0.5, 0.4004], ["N", 0.1667, 0.8333, 0.4004], ["N", 0.0, 0.0, 0.4004], ["N", 0.1667, 0.3333, 0.4004], ["N", 0.3333, 0.6667, 0.4004], ["N", 0.3333, 0.1667, 0.4004], ["N", 0.5, 0.5, 0.4004], ["N", 0.6667, 0.8333, 0.4004], ["N", 0.5, 0.0, 0.4004], ["N", 0.6667, 0.3333, 0.4004], ["N", 0.8333, 0.6667, 0.4004], ["N", 0.8333, 0.1667, 0.4004], ["Ga", 0.0, 0.5, 0.3604], ["Ga", 0.1667, 0.8333, 0.3604], ["Ga", 0.0, 0.0, 0.3604], ["Ga", 0.1667, 0.3333, 0.3604], ["Ga", 0.3333, 0.6667, 0.3604], ["Ga", 0.3333, 0.1667, 0.3604], ["Ga", 0.5, 0.5, 0.3604], ["Ga", 0.6667, 0.8333, 0.3604], ["Ga", 0.5, 0.0, 0.3604], ["Ga", 0.6667, 0.3333, 0.3604], ["Ga", 0.8333, 0.6667, 0.3604], ["Ga", 0.8333, 0.1667, 0.3604], ["N", 0.1667, 0.6667, 0.3474], ["N", 0.3333, 1.0, 0.3474], ["N", 0.1667, 0.1667, 0.3474], ["N", 0.3333, 0.5, 0.3474], ["N", 0.5, 0.8333, 0.3474], ["N", 0.5, 0.3333, 0.3474], ["N", 0.6667, 0.6667, 0.3474], ["N", 0.8333, 1.0, 0.3474], ["N", 0.6667, 0.1667, 0.3474], ["N", 0.8333, 0.5, 0.3474], ["N", 0.0, 0.8333, 0.3474], ["N", 1.0, 0.3333, 0.3474], ["H", 0.3333, 1.0, 0.3266], ["H", 0.1667, 0.1667, 0.3266], ["H", 0.3333, 0.5, 0.3266], ["H", 0.5, 0.8333, 0.3266], ["H", 0.6667, 0.6667, 0.3266], ["H", 0.6667, 0.1667, 0.3266], ["H", 0.8333, 0.5, 0.3266], ["H", 0.0, 0.8333, 0.3266], ["H", 1.0, 0.3333, 0.3266], ["Ga", 0.9979, 0.5087, 0.0017], ["Ga", 0.1526, 0.8152, 0.0027], ["Ga", 0.9986, 0.996, 0.9969], ["Ga", 0.1703, 0.3316, 0.9974], ["Ga", 0.337, 0.6625, 0.0097], ["Ga", 0.3264, 0.154, 1.0], ["Ga", 0.504, 0.5098, 0.9997], ["Ga", 0.673, 0.837, 0.9987], ["Ga", 0.4809, 0.9771, 0.0006], ["Ga", 0.6581, 0.3262, 0.9982], ["Ga", 0.8486, 0.6609, 0.0013], ["Ga", 0.8391, 0.1698, 0.9992], ["N", 0.1708, 0.6627, 0.0154], ["N", 0.3218, 0.9864, 0.0139], ["N", 0.1626, 0.1616, 0.0119], ["N", 0.3327, 0.4941, 0.0144], ["N", 0.5056, 0.8272, 0.015], ["N", 0.4935, 0.3314, 0.0113], ["N", 0.6792, 0.6702, 0.0114], ["N", 0.8375, 0.0025, 0.0124], ["N", 0.6569, 0.155, 0.0105], ["N", 0.8224, 0.4856, 0.0146], ["N", 0.9992, 0.8347, 0.0142], ["N", 0.0053, 0.341, 0.0114], ["Ga", 0.1657, 0.6664, 0.0554], ["Ga", 0.3323, 0.9991, 0.0535], ["Ga", 0.1655, 0.1653, 0.0521], ["Ga", 0.3328, 0.4959, 0.0543], ["Ga", 0.5035, 0.8353, 0.0546], ["Ga", 0.4995, 0.333, 0.0521], ["Ga", 0.6686, 0.6677, 0.0524], ["Ga", 0.8348, 0.0006, 0.0523], ["Ga", 0.6661, 0.1658, 0.0518], ["Ga", 0.831, 0.4977, 0.0539], ["Ga", 0.9995, 0.8349, 0.0537], ["Ga", 0.0013, 0.3341, 0.0523], ["N", 0.0, 0.5, 0.066], ["N", 0.1667, 0.8333, 0.066], ["N", 0.0, 0.0, 0.066], ["N", 0.1667, 0.3333, 0.066], ["N", 0.3333, 0.6667, 0.066], ["N", 0.3333, 0.1667, 0.066], ["N", 0.5, 0.5, 0.066], ["N", 0.6667, 0.8333, 0.066], ["N", 0.5, 0.0, 0.066], ["N", 0.6667, 0.3333, 0.066], ["N", 0.8333, 0.6667, 0.066], ["N", 0.8333, 0.1667, 0.066], ["Ga", 0.0, 0.5, 0.106], ["Ga", 0.1667, 0.8333, 0.106], ["Ga", 0.0, 0.0, 0.106], ["Ga", 0.1667, 0.3333, 0.106], ["Ga", 0.3333, 0.6667, 0.106], ["Ga", 0.3333, 0.1667, 0.106], ["Ga", 0.5, 0.5, 0.106], ["Ga", 0.6667, 0.8333, 0.106], ["Ga", 0.5, 0.0, 0.106], ["Ga", 0.6667, 0.3333, 0.106], ["Ga", 0.8333, 0.6667, 0.106], ["Ga", 0.8333, 0.1667, 0.106], ["N", 0.1667, 0.6667, 0.119], ["N", 0.3333, 1.0, 0.119], ["N", 0.1667, 0.1667, 0.119], ["N", 0.3333, 0.5, 0.119], ["N", 0.5, 0.8333, 0.119], ["N", 0.5, 0.3333, 0.119], ["N", 0.6667, 0.6667, 0.119], ["N", 0.8333, 1.0, 0.119], ["N", 0.6667, 0.1667, 0.119], ["N", 0.8333, 0.5, 0.119], ["N", 0.0, 0.8333, 0.119], ["N", 1.0, 0.3333, 0.119], ["Ga", 0.1667, 0.6667, 0.1589], ["Ga", 0.3333, 1.0, 0.1589], ["Ga", 0.1667, 0.1667, 0.1589], ["Ga", 0.3333, 0.5, 0.1589], ["Ga", 0.5, 0.8333, 0.1589], ["Ga", 0.5, 0.3333, 0.1589], ["Ga", 0.6667, 0.6667, 0.1589], ["Ga", 0.8333, 1.0, 0.1589], ["Ga", 0.6667, 0.1667, 0.1589], ["Ga", 0.8333, 0.5, 0.1589], ["Ga", 0.0, 0.8333, 0.1589], ["Ga", 1.0, 0.3333, 0.1589], ["N", 0.0, 0.5, 0.172], ["N", 0.1667, 0.8333, 0.172], ["N", 0.0, 0.0, 0.172], ["N", 0.1667, 0.3333, 0.172], ["N", 0.3333, 0.6667, 0.172], ["N", 0.3333, 0.1667, 0.172], ["N", 0.5, 0.5, 0.172], ["N", 0.6667, 0.8333, 0.172], ["N", 0.5, 0.0, 0.172], ["N", 0.6667, 0.3333, 0.172], ["N", 0.8333, 0.6667, 0.172], ["N", 0.8333, 0.1667, 0.172], ["Ga", 0.0, 0.5, 0.2119], ["Ga", 0.1667, 0.8333, 0.2119], ["Ga", 0.0, 0.0, 0.2119], ["Ga", 0.1667, 0.3333, 0.2119], ["Ga", 0.3333, 0.6667, 0.2119], ["Ga", 0.3333, 0.1667, 0.2119], ["Ga", 0.5, 0.5, 0.2119], ["Ga", 0.6667, 0.8333, 0.2119], ["Ga", 0.5, 0.0, 0.2119], ["Ga", 0.6667, 0.3333, 0.2119], ["Ga", 0.8333, 0.6667, 0.2119], ["Ga", 0.8333, 0.1667, 0.2119], ["N", 0.1667, 0.6667, 0.225], ["N", 0.3333, 1.0, 0.225], ["N", 0.1667, 0.1667, 0.225], ["N", 0.3333, 0.5, 0.225], ["N", 0.5, 0.8333, 0.225], ["N", 0.5, 0.3333, 0.225], ["N", 0.6667, 0.6667, 0.225], ["N", 0.8333, 1.0, 0.225], ["N", 0.6667, 0.1667, 0.225], ["N", 0.8333, 0.5, 0.225], ["N", 0.0, 0.8333, 0.225], ["N", 1.0, 0.3333, 0.225], ["H", 0.3333, 1.0, 0.2458], ["H", 0.1667, 0.1667, 0.2458], ["H", 0.3333, 0.5, 0.2458], ["H", 0.5, 0.8333, 0.2458], ["H", 0.6667, 0.6667, 0.2458], ["H", 0.6667, 0.1667, 0.2458], ["H", 0.8333, 0.5, 0.2458], ["H", 0.0, 0.8333, 0.2458], ["H", 1.0, 0.3333, 0.2458], ["Pr", 0.5959, 0.1199, 0.6273], ["O", 0.9641, 0.6379, 0.6731], ["O", 0.2021, 0.33, 0.961], ["O", 0.5306, 0.923, 0.91], ["O", 0.7083, 0.7245, 0.7683], ["O", 0.4249, 0.902, 0.9658], ["O", 0.253, 0.6744, 0.7703], ["Pr", 0.0398, 0.4254, 0.7671], ["Pr", 0.2215, 0.1571, 0.6404], ["Pr", 0.1604, 0.5835, 0.7028], ["Pr", 0.4142, 0.2105, 0.8014], ["O", 0.84, 0.6817, 0.9234], ["Sc", 0.0028, 0.3408, 0.6282], ["O", 0.8586, 0.1894, 0.9621], ["O", 0.3942, 0.3442, 0.6698], ["O", 0.3579, 0.695, 0.87], ["O", 0.0419, 0.0008, 0.6086], ["Sc", 0.8026, 0.8398, 0.9359], ["O", 0.7849, 0.1988, 0.711], ["Pr", 0.8937, 0.9687, 0.7662], ["Sc", 0.357, 0.8818, 0.8825], ["O", 0.8529, 0.9887, 0.9083], ["O", 0.9995, 0.3645, 0.6686], ["O", 0.9514, 0.5139, 0.7306], ["Pr", 0.4316, 0.3802, 0.7168], ["O", 0.0794, 0.4874, 0.8231], ["O", 0.5688, 0.3203, 0.8343], ["Pr", 0.1313, 0.5501, 0.8803], ["O", 0.1573, 0.321, 0.6125], ["O", 0.9874, 0.9545, 0.9598], ["O", 0.0586, 0.4561, 0.9221], ["O", 0.2632, 0.6911, 0.6628], ["O", 0.4877, 0.5136, 0.6111], ["O", 0.6137, 0.7147, 0.9117], ["O", 0.5305, 0.3969, 0.8981], ["O", 0.819, 0.493, 0.8783], ["O", 0.5086, 0.7675, 0.8085], ["Pr", 0.8708, 0.4822, 0.9319], ["Pr", 0.6522, 0.0276, 0.8129], ["Pr", 0.6742, 0.6897, 0.8159], ["O", 0.559, 0.9211, 0.6613], ["O", 0.3684, 0.0715, 0.8912], ["Pr", 0.6233, 0.1334, 0.7456], ["O", 0.4127, 0.107, 0.7265], ["Pr", 0.3085, 0.256, 0.8746], ["O", 0.2015, 0.8936, 0.8031], ["O", 0.1975, 0.8076, 0.7121], ["O", 0.1691, 0.7829, 0.8562], ["O", 0.6033, 0.2338, 0.6637], ["Pr", 0.6321, 0.8207, 0.6976], ["Pr", 0.8383, 0.4479, 0.828], ["O", 0.0201, 0.5082, 0.6099], ["Pr", 0.6367, 0.0955, 0.9448], ["Pr", 0.6067, 0.4673, 0.6422], ["O", 0.4698, 0.6082, 0.7192], ["Pr", 0.806, 0.4, 0.6901], ["O", 0.1394, 0.3306, 0.8741], ["O", 0.2272, 0.7785, 0.914], ["O", 0.2124, 0.1747, 0.9155], ["O", 0.6612, 0.3369, 0.9605], ["Pr", 0.661, 0.8777, 0.8784], ["O", 0.0638, 0.9219, 0.7446], ["O", 0.5202, 0.3838, 0.7689], ["Pr", 0.7598, 0.534, 0.7585], ["O", 0.8042, 0.3679, 0.7811], ["Pr", 0.4389, 0.725, 0.9382], ["O", 0.3355, 0.1229, 0.9631], ["Pr", 0.0528, 0.8765, 0.8342], ["O", 0.6875, 0.9825, 0.7667], ["O", 0.5235, 0.9862, 0.853], ["O", 0.8063, 0.2207, 0.841], ["Sc", 0.7052, 0.5904, 0.8918], ["O", 0.8365, 0.942, 0.8179], ["Pr", 0.4934, 0.7414, 0.7593], ["O", 0.3772, 0.1386, 0.6097], ["O", 0.2028, 0.9443, 0.6618], ["O", 0.6544, 0.6997, 0.6596], ["O", 0.8305, 0.1735, 0.6121], ["O", 0.9971, 0.6506, 0.9762], ["Pr", 0.0206, 0.8554, 0.6982], ["O", 0.4913, 0.5507, 0.9639], ["Pr", 0.0287, 0.2263, 0.9269], ["Pr", 0.2523, 0.8981, 0.7562], ["O", 0.1331, 0.3746, 0.7261], ["O", 0.674, 0.3445, 0.6106], ["O", 0.8685, 0.6565, 0.8093], ["O", 0.0056, 0.2132, 0.7842], ["O", 0.3211, 0.7527, 0.6054], ["Pr", 0.8349, 0.8844, 0.6322], ["O", 0.6399, 0.8502, 0.6078], ["O", 0.7266, 0.7139, 0.8608], ["O", 0.7513, 0.2504, 0.9114], ["O", 0.1913, 0.1356, 0.8344], ["O", 0.8468, 0.689, 0.6128], ["Pr", 0.2795, 0.7263, 0.8203], ["O", 0.0035, 0.0391, 0.6668], ["O", 0.8509, 0.9419, 0.7165], ["O", 0.6638, 0.8613, 0.9616], ["Pr", 0.4443, 0.6946, 0.6359], ["Pr", 0.1915, 0.9572, 0.9313], ["Pr", 0.6157, 0.2242, 0.8754], ["O", 0.4924, 0.8942, 0.7243], ["Pr", 0.9757, 0.1841, 0.6999], ["O", 0.663, 0.461, 0.7143], ["Pr", 0.1065, 0.7237, 0.6356], ["Pr", 0.3999, 0.9729, 0.6876], ["O", 0.4904, 0.065, 0.7864], ["Pr", 0.4259, 0.3419, 0.943], ["Pr", 0.021, 0.2278, 0.8315]]}, "structure_after_r2scan": {"lattice_angstrom": [[9.567, 5.524, 0.0], [-9.567, 5.524, 0.0], [0.0, 0.0, 49.021]], "sites_fractional": [["Ga", 0.0007, 0.5025, 0.5723], ["Ga", 0.1665, 0.8358, 0.5649], ["Ga", 0.0111, 0.0084, 0.572], ["Ga", 0.169, 0.3355, 0.5747], ["Ga", 0.3353, 0.6838, 0.5702], ["Ga", 0.3449, 0.1703, 0.5745], ["Ga", 0.4994, 0.5085, 0.5749], ["Ga", 0.6721, 0.8389, 0.5714], ["Ga", 0.4815, 0.9746, 0.5712], ["Ga", 0.6663, 0.343, 0.5747], ["Ga", 0.8367, 0.669, 0.5751], ["Ga", 0.8309, 0.1667, 0.5738], ["N", 0.1635, 0.6675, 0.5573], ["N", 0.3334, 0.0018, 0.5579], ["N", 0.1791, 0.1753, 0.5599], ["N", 0.3309, 0.5088, 0.5611], ["N", 0.5083, 0.8324, 0.5557], ["N", 0.5015, 0.3423, 0.5601], ["N", 0.6709, 0.6695, 0.5603], ["N", 0.8412, 0.007, 0.5596], ["N", 0.6546, 0.1598, 0.5627], ["N", 0.8349, 0.5028, 0.5599], ["N", 0.9996, 0.8353, 0.5585], ["N", 0.9995, 0.3335, 0.5601], ["Ga", 0.1657, 0.6648, 0.5179], ["Ga", 0.3351, 0.0026, 0.5182], ["Ga", 0.1692, 0.1687, 0.5202], ["Ga", 0.3332, 0.5004, 0.5205], ["Ga", 0.5017, 0.8336, 0.5175], ["Ga", 0.5003, 0.335, 0.5205], ["Ga", 0.6669, 0.6663, 0.5204], ["Ga", 0.8343, 0.0013, 0.5198], ["Ga", 0.6652, 0.1663, 0.521], ["Ga", 0.8332, 0.5007, 0.5201], ["Ga", 0.9974, 0.8329, 0.5188], ["Ga", 0.0004, 0.3329, 0.5202], ["N", 0.0, 0.5, 0.5063], ["N", 0.1667, 0.8333, 0.5063], ["N", 0.0, 0.0, 0.5063], ["N", 0.1667, 0.3333, 0.5063], ["N", 0.3333, 0.6667, 0.5063], ["N", 0.3333, 0.1667, 0.5063], ["N", 0.5, 0.5, 0.5063], ["N", 0.6667, 0.8333, 0.5063], ["N", 0.5, 0.0, 0.5063], ["N", 0.6667, 0.3333, 0.5063], ["N", 0.8333, 0.6667, 0.5063], ["N", 0.8333, 0.1667, 0.5063], ["Ga", 0.0, 0.5, 0.4664], ["Ga", 0.1667, 0.8333, 0.4664], ["Ga", 0.0, 0.0, 0.4664], ["Ga", 0.1667, 0.3333, 0.4664], ["Ga", 0.3333, 0.6667, 0.4664], ["Ga", 0.3333, 0.1667, 0.4664], ["Ga", 0.5, 0.5, 0.4664], ["Ga", 0.6667, 0.8333, 0.4664], ["Ga", 0.5, 0.0, 0.4664], ["Ga", 0.6667, 0.3333, 0.4664], ["Ga", 0.8333, 0.6667, 0.4664], ["Ga", 0.8333, 0.1667, 0.4664], ["N", 0.1667, 0.6667, 0.4533], ["N", 0.3333, 1.0, 0.4533], ["N", 0.1667, 0.1667, 0.4533], ["N", 0.3333, 0.5, 0.4533], ["N", 0.5, 0.8333, 0.4533], ["N", 0.5, 0.3333, 0.4533], ["N", 0.6667, 0.6667, 0.4533], ["N", 0.8333, 1.0, 0.4533], ["N", 0.6667, 0.1667, 0.4533], ["N", 0.8333, 0.5, 0.4533], ["N", 0.0, 0.8333, 0.4533], ["N", 1.0, 0.3333, 0.4533], ["Ga", 0.1667, 0.6667, 0.4134], ["Ga", 0.3333, 1.0, 0.4134], ["Ga", 0.1667, 0.1667, 0.4134], ["Ga", 0.3333, 0.5, 0.4134], ["Ga", 0.5, 0.8333, 0.4134], ["Ga", 0.5, 0.3333, 0.4134], ["Ga", 0.6667, 0.6667, 0.4134], ["Ga", 0.8333, 1.0, 0.4134], ["Ga", 0.6667, 0.1667, 0.4134], ["Ga", 0.8333, 0.5, 0.4134], ["Ga", 0.0, 0.8333, 0.4134], ["Ga", 1.0, 0.3333, 0.4134], ["N", 0.0, 0.5, 0.4004], ["N", 0.1667, 0.8333, 0.4004], ["N", 0.0, 0.0, 0.4004], ["N", 0.1667, 0.3333, 0.4004], ["N", 0.3333, 0.6667, 0.4004], ["N", 0.3333, 0.1667, 0.4004], ["N", 0.5, 0.5, 0.4004], ["N", 0.6667, 0.8333, 0.4004], ["N", 0.5, 0.0, 0.4004], ["N", 0.6667, 0.3333, 0.4004], ["N", 0.8333, 0.6667, 0.4004], ["N", 0.8333, 0.1667, 0.4004], ["Ga", 0.0, 0.5, 0.3604], ["Ga", 0.1667, 0.8333, 0.3604], ["Ga", 0.0, 0.0, 0.3604], ["Ga", 0.1667, 0.3333, 0.3604], ["Ga", 0.3333, 0.6667, 0.3604], ["Ga", 0.3333, 0.1667, 0.3604], ["Ga", 0.5, 0.5, 0.3604], ["Ga", 0.6667, 0.8333, 0.3604], ["Ga", 0.5, 0.0, 0.3604], ["Ga", 0.6667, 0.3333, 0.3604], ["Ga", 0.8333, 0.6667, 0.3604], ["Ga", 0.8333, 0.1667, 0.3604], ["N", 0.1667, 0.6667, 0.3474], ["N", 0.3333, 1.0, 0.3474], ["N", 0.1667, 0.1667, 0.3474], ["N", 0.3333, 0.5, 0.3474], ["N", 0.5, 0.8333, 0.3474], ["N", 0.5, 0.3333, 0.3474], ["N", 0.6667, 0.6667, 0.3474], ["N", 0.8333, 1.0, 0.3474], ["N", 0.6667, 0.1667, 0.3474], ["N", 0.8333, 0.5, 0.3474], ["N", 0.0, 0.8333, 0.3474], ["N", 1.0, 0.3333, 0.3474], ["H", 0.3333, 1.0, 0.3266], ["H", 0.1667, 0.1667, 0.3266], ["H", 0.3333, 0.5, 0.3266], ["H", 0.5, 0.8333, 0.3266], ["H", 0.6667, 0.6667, 0.3266], ["H", 0.6667, 0.1667, 0.3266], ["H", 0.8333, 0.5, 0.3266], ["H", 0.0, 0.8333, 0.3266], ["H", 1.0, 0.3333, 0.3266], ["Ga", 0.9899, 0.5041, 0.0002], ["Ga", 0.1665, 0.8286, 0.0047], ["Ga", 0.9959, 0.9916, 0.9964], ["Ga", 0.1673, 0.3307, 0.9969], ["Ga", 0.3359, 0.6641, 0.0071], ["Ga", 0.3271, 0.1578, 0.9994], ["Ga", 0.5025, 0.5096, 0.9986], ["Ga", 0.67, 0.8355, 0.9977], ["Ga", 0.4826, 0.9769, 0.0009], ["Ga", 0.6568, 0.3266, 0.9978], ["Ga", 0.8475, 0.6542, 0.9993], ["Ga", 0.8391, 0.1678, 0.9991], ["N", 0.1669, 0.6628, 0.0137], ["N", 0.3294, 0.9957, 0.0148], ["N", 0.1604, 0.1596, 0.0117], ["N", 0.3307, 0.4953, 0.0138], ["N", 0.5043, 0.8258, 0.0153], ["N", 0.4926, 0.3323, 0.0114], ["N", 0.6797, 0.6698, 0.0107], ["N", 0.8365, 1.0, 0.0123], ["N", 0.6575, 0.1546, 0.0104], ["N", 0.8187, 0.4824, 0.0155], ["N", 0.0005, 0.829, 0.0131], ["N", 0.0037, 0.3406, 0.0116], ["Ga", 0.1654, 0.6653, 0.0544], ["Ga", 0.3339, 0.0013, 0.054], ["Ga", 0.165, 0.1652, 0.0516], ["Ga", 0.3327, 0.4967, 0.0535], ["Ga", 0.5028, 0.8342, 0.0543], ["Ga", 0.4996, 0.3336, 0.0517], ["Ga", 0.6691, 0.6677, 0.0515], ["Ga", 0.8342, 0.0, 0.052], ["Ga", 0.6662, 0.1662, 0.0514], ["Ga", 0.8306, 0.4977, 0.0538], ["Ga", 0.9985, 0.8337, 0.0531], ["Ga", 0.0011, 0.3344, 0.0519], ["N", 0.0, 0.5, 0.066], ["N", 0.1667, 0.8333, 0.066], ["N", 0.0, 0.0, 0.066], ["N", 0.1667, 0.3333, 0.066], ["N", 0.3333, 0.6667, 0.066], ["N", 0.3333, 0.1667, 0.066], ["N", 0.5, 0.5, 0.066], ["N", 0.6667, 0.8333, 0.066], ["N", 0.5, 0.0, 0.066], ["N", 0.6667, 0.3333, 0.066], ["N", 0.8333, 0.6667, 0.066], ["N", 0.8333, 0.1667, 0.066], ["Ga", 0.0, 0.5, 0.106], ["Ga", 0.1667, 0.8333, 0.106], ["Ga", 0.0, 0.0, 0.106], ["Ga", 0.1667, 0.3333, 0.106], ["Ga", 0.3333, 0.6667, 0.106], ["Ga", 0.3333, 0.1667, 0.106], ["Ga", 0.5, 0.5, 0.106], ["Ga", 0.6667, 0.8333, 0.106], ["Ga", 0.5, 0.0, 0.106], ["Ga", 0.6667, 0.3333, 0.106], ["Ga", 0.8333, 0.6667, 0.106], ["Ga", 0.8333, 0.1667, 0.106], ["N", 0.1667, 0.6667, 0.119], ["N", 0.3333, 1.0, 0.119], ["N", 0.1667, 0.1667, 0.119], ["N", 0.3333, 0.5, 0.119], ["N", 0.5, 0.8333, 0.119], ["N", 0.5, 0.3333, 0.119], ["N", 0.6667, 0.6667, 0.119], ["N", 0.8333, 1.0, 0.119], ["N", 0.6667, 0.1667, 0.119], ["N", 0.8333, 0.5, 0.119], ["N", 0.0, 0.8333, 0.119], ["N", 1.0, 0.3333, 0.119], ["Ga", 0.1667, 0.6667, 0.1589], ["Ga", 0.3333, 1.0, 0.1589], ["Ga", 0.1667, 0.1667, 0.1589], ["Ga", 0.3333, 0.5, 0.1589], ["Ga", 0.5, 0.8333, 0.1589], ["Ga", 0.5, 0.3333, 0.1589], ["Ga", 0.6667, 0.6667, 0.1589], ["Ga", 0.8333, 1.0, 0.1589], ["Ga", 0.6667, 0.1667, 0.1589], ["Ga", 0.8333, 0.5, 0.1589], ["Ga", 0.0, 0.8333, 0.1589], ["Ga", 1.0, 0.3333, 0.1589], ["N", 0.0, 0.5, 0.172], ["N", 0.1667, 0.8333, 0.172], ["N", 0.0, 0.0, 0.172], ["N", 0.1667, 0.3333, 0.172], ["N", 0.3333, 0.6667, 0.172], ["N", 0.3333, 0.1667, 0.172], ["N", 0.5, 0.5, 0.172], ["N", 0.6667, 0.8333, 0.172], ["N", 0.5, 0.0, 0.172], ["N", 0.6667, 0.3333, 0.172], ["N", 0.8333, 0.6667, 0.172], ["N", 0.8333, 0.1667, 0.172], ["Ga", 0.0, 0.5, 0.2119], ["Ga", 0.1667, 0.8333, 0.2119], ["Ga", 0.0, 0.0, 0.2119], ["Ga", 0.1667, 0.3333, 0.2119], ["Ga", 0.3333, 0.6667, 0.2119], ["Ga", 0.3333, 0.1667, 0.2119], ["Ga", 0.5, 0.5, 0.2119], ["Ga", 0.6667, 0.8333, 0.2119], ["Ga", 0.5, 0.0, 0.2119], ["Ga", 0.6667, 0.3333, 0.2119], ["Ga", 0.8333, 0.6667, 0.2119], ["Ga", 0.8333, 0.1667, 0.2119], ["N", 0.1667, 0.6667, 0.225], ["N", 0.3333, 1.0, 0.225], ["N", 0.1667, 0.1667, 0.225], ["N", 0.3333, 0.5, 0.225], ["N", 0.5, 0.8333, 0.225], ["N", 0.5, 0.3333, 0.225], ["N", 0.6667, 0.6667, 0.225], ["N", 0.8333, 1.0, 0.225], ["N", 0.6667, 0.1667, 0.225], ["N", 0.8333, 0.5, 0.225], ["N", 0.0, 0.8333, 0.225], ["N", 1.0, 0.3333, 0.225], ["H", 0.3333, 1.0, 0.2458], ["H", 0.1667, 0.1667, 0.2458], ["H", 0.3333, 0.5, 0.2458], ["H", 0.5, 0.8333, 0.2458], ["H", 0.6667, 0.6667, 0.2458], ["H", 0.6667, 0.1667, 0.2458], ["H", 0.8333, 0.5, 0.2458], ["H", 0.0, 0.8333, 0.2458], ["H", 1.0, 0.3333, 0.2458], ["Pr", 0.609, 0.1457, 0.6291], ["O", 0.9191, 0.6635, 0.6709], ["O", 0.1911, 0.3276, 0.9605], ["O", 0.5243, 0.9409, 0.9102], ["O", 0.702, 0.7402, 0.7671], ["O", 0.4129, 0.896, 0.9673], ["O", 0.2446, 0.672, 0.7626], ["Pr", 1.0, 0.4108, 0.7607], ["Pr", 0.2128, 0.1591, 0.6394], ["Pr", 0.2295, 0.6247, 0.7082], ["Pr", 0.3982, 0.2218, 0.7995], ["O", 0.8239, 0.6754, 0.9213], ["Sc", 0.0047, 0.3526, 0.6272], ["O", 0.8589, 0.1898, 0.9623], ["O", 0.3822, 0.336, 0.6703], ["O", 0.3566, 0.6882, 0.8833], ["O", 0.0372, 0.0061, 0.6082], ["Sc", 0.7847, 0.8326, 0.9352], ["O", 0.8212, 0.2533, 0.7215], ["Pr", 0.8829, 0.9841, 0.7629], ["Sc", 0.3395, 0.876, 0.8818], ["O", 0.8436, 0.9933, 0.9094], ["O", 0.9641, 0.3588, 0.6661], ["O", 0.9447, 0.552, 0.7327], ["Pr", 0.4219, 0.3803, 0.7182], ["O", 0.0499, 0.4742, 0.8185], ["O", 0.5461, 0.3083, 0.8344], ["Pr", 0.1285, 0.5363, 0.8765], ["O", 0.1555, 0.3212, 0.6125], ["O", 0.9778, 0.9411, 0.96], ["O", 0.051, 0.4562, 0.9184], ["O", 0.2544, 0.6737, 0.6611], ["O", 0.4877, 0.5303, 0.6118], ["O", 0.6054, 0.7172, 0.9115], ["O", 0.5086, 0.3911, 0.8964], ["O", 0.7935, 0.4822, 0.8759], ["O", 0.4821, 0.7648, 0.8073], ["Pr", 0.8575, 0.4796, 0.9292], ["Pr", 0.6204, 0.0294, 0.8126], ["Pr", 0.6726, 0.7191, 0.8154], ["O", 0.5486, 0.9391, 0.6606], ["O", 0.3424, 0.0644, 0.8874], ["Pr", 0.6132, 0.1514, 0.746], ["O", 0.4025, 0.1338, 0.7258], ["Pr", 0.2945, 0.2454, 0.8716], ["O", 0.1683, 0.8519, 0.7983], ["O", 0.1936, 0.8228, 0.7088], ["O", 0.1665, 0.7633, 0.8535], ["O", 0.6108, 0.2526, 0.6673], ["Pr", 0.6209, 0.8395, 0.6956], ["Pr", 0.8123, 0.4418, 0.8266], ["O", 0.0397, 0.5281, 0.6091], ["Pr", 0.6332, 0.0955, 0.9458], ["Pr", 0.5922, 0.4684, 0.6455], ["O", 0.4464, 0.6272, 0.717], ["Pr", 0.8232, 0.4346, 0.6931], ["O", 0.1327, 0.3286, 0.8676], ["O", 0.2223, 0.7947, 0.9159], ["O", 0.1991, 0.1819, 0.914], ["O", 0.6531, 0.3309, 0.9602], ["Pr", 0.6564, 0.887, 0.879], ["O", 0.057, 0.94, 0.7441], ["O", 0.4986, 0.399, 0.7677], ["Pr", 0.7492, 0.5497, 0.7583], ["O", 0.7662, 0.3574, 0.7788], ["Pr", 0.4132, 0.7301, 0.9327], ["O", 0.3292, 0.125, 0.9625], ["Pr", 0.0478, 0.8631, 0.8321], ["O", 0.6698, 0.9944, 0.7664], ["O", 0.5136, 0.9761, 0.8551], ["O", 0.7829, 0.2177, 0.8401], ["Sc", 0.6864, 0.5889, 0.8903], ["O", 0.8117, 0.9606, 0.8191], ["Pr", 0.4957, 0.7604, 0.7586], ["O", 0.3806, 0.1481, 0.6104], ["O", 0.1956, 0.9505, 0.66], ["O", 0.6324, 0.7053, 0.6598], ["O", 0.8307, 0.1937, 0.6113], ["O", 0.9597, 0.6115, 0.9727], ["Pr", 0.015, 0.8734, 0.6976], ["O", 0.4861, 0.5469, 0.9632], ["Pr", 0.015, 0.2283, 0.926], ["Pr", 0.2431, 0.9084, 0.7528], ["O", 0.1358, 0.3891, 0.7229], ["O", 0.6724, 0.3662, 0.6116], ["O", 0.8495, 0.6593, 0.8093], ["O", 0.994, 0.2136, 0.7809], ["O", 0.3658, 0.8204, 0.5994], ["Pr", 0.8395, 0.8685, 0.6334], ["O", 0.6616, 0.8649, 0.608], ["O", 0.7196, 0.7237, 0.8606], ["O", 0.7432, 0.2464, 0.9114], ["O", 0.1771, 0.1207, 0.8298], ["O", 0.8653, 0.696, 0.612], ["Pr", 0.2423, 0.7007, 0.8117], ["O", 0.9982, 0.0444, 0.6666], ["O", 0.8376, 0.9641, 0.7154], ["O", 0.6574, 0.8665, 0.9614], ["Pr", 0.4527, 0.7181, 0.6339], ["Pr", 0.1779, 0.9665, 0.9305], ["Pr", 0.6013, 0.2145, 0.8754], ["O", 0.4762, 0.9068, 0.7222], ["Pr", 0.9731, 0.2053, 0.6976], ["O", 0.6535, 0.473, 0.7145], ["Pr", 0.0909, 0.7209, 0.6396], ["Pr", 0.3967, 0.0055, 0.6865], ["O", 0.4583, 0.0631, 0.7848], ["Pr", 0.4092, 0.3413, 0.9409], ["Pr", 0.9938, 0.217, 0.8277]]}, "definitions": "The barrier for holes is the channel's valence edge less the insulator's, and that for electrons is the insulator's conduction edge less the channel's. By our own rule, the glass's valence edge passes over one filled level for every 20 anions, which in oxides usually puts it 0.2 to 0.7 eV under the highest, and with nitrogen can put it further. Its conduction edge passes over up to as many empty levels that are spread over fewer than ten atoms.", "run_times": ["r²SCAN and HSE06 on the channel's crystal in our DFT code (4 atoms): 11 s on 16 vCPUs (Intel Xeon).", "melt, quench and vibrations of the glass with PET-MAD, 6 runs (95 atoms): 1,530 to 3,794 s each on 4 vCPUs (AMD EPYC).", "r²SCAN relaxation of the glass in our DFT code, 6 runs (95 atoms): 206 to 412 s each on 16 vCPUs (AMD EPYC).", "levels of the glass in our DFT code, once with HSE06 and twice with dielectric-dependent PBE0, 6 runs (95 atoms): 290 to 715 s each on 16 vCPUs (AMD EPYC, Intel Xeon).", "melt and quench of the insulator on the channel with PET-MAD, 10 runs (277 atoms): 721 to 3,593 s each on 16 vCPUs (AMD EPYC, Intel Xeon).", "r²SCAN relaxation of the stack in our DFT code, 10 runs (367 atoms): 725 to 1,431 s each on 16 vCPUs (Intel Xeon)."]}